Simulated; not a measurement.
{"formula": "V3Mn", "space_group": "Cmcm", "property": "orbital make-up of the electronic states", "method": {"name": "r²SCAN, with Löwdin's projections of the states", "program": "our DFT code", "known_error": "In our tests on 61 crystals, our DFT code and VASP agreed within 0.05 eV on a centre and 1 point on a share nine times in ten, but another choice of orbitals often changes a share by 10 to 60% of itself, and typically moves a centre by 0.1 eV, or by 0.3 for an early metal's d and 0.7 for a metal's p."}, "notes": ["Our DFT code projects the states on free atoms' orbitals, made orthogonal by Löwdin's method, and our own script averages over energy, so counts and shares are approximate.", "A shell's centre is the mean energy of the middle 80% of its filled states, over all its element's atoms, and its marks are the means around their 10% and 90% points. Its count includes its share of the bonds, so a formally empty shell has one too.", "Energies are from the Fermi level, and states are counted down to −12 eV, or −17 for V 3d. A shell may have gaps between its marks, so its centre is a mean and needn't be a level. Weight in a distant band can pull a mark far out, and the centre too.", "Densities of states are of both spins, and are converged to about 5%, except beside narrow peaks and in dips. Those at the Fermi level are averaged over about 0.1 eV, so beside a steep edge they take in its tail.", "The rest of the states lies in shells that aren't named, such as most elements' outer s, or in no orbital, as between the atoms. Most metals' empty p shells aren't projected on, so their neighbours' counts and shares take in part of that weight.", "The remaining notes are on the crystal's structure and ground state.", "r²SCAN can give a metal moments that are too large, or that the real one lacks, and can choose the wrong order."], "structure": {"cell": {"a": 8.303, "b": 8.407, "c": 2.954}, "sites": [["V", "4c", 0, 0.1252, 0.25], ["V", "8g", 0.2465, 0.3749, 0.25], ["Mn", "4c", 0, 0.6265, 0.25]], "relaxed_in": "r²SCAN", "starting_structure": "a calculated one from the Alexandria database"}, "values": {"filled_shells": {"V 3d": {"electrons_per_atom": 4.0, "centre_eV": -1.45, "lower_mark_eV": -3.2, "upper_mark_eV": -0.3}, "Mn 3d": {"electrons_per_atom": 5.8, "centre_eV": -2.24, "lower_mark_eV": -3.5, "upper_mark_eV": -0.6}}, "states_at_the_fermi_level_per_eV_per_atom": 0.91, "mean_states_per_eV_per_atom_in_ranges_from_the_fermi_level": {"−1.5 to 0 eV": 1.56, "−0.3 to 0 eV": 1.29, "0 to 0.3 eV": 0.73, "0 to 1.5 eV": 0.79}, "shares_at_the_fermi_level_percent": {"V 3d": 73, "Mn 3d": 13, "the rest": 14}, "states_at_the_fermi_level_per_eV_per_atom_of_its_element": {"V 3d": 0.89, "Mn 3d": 0.46}}, "ground_state": {"method": "r²SCAN", "program": "our DFT code", "energy_above_hull_meV_per_atom": 50, "magnetic_order": "antiferromagnetic"}, "notes_on_the_results": {"notes": ["Within 1.5 eV of the Fermi level the density of states, per eV and atom and averaged over about 0.1 eV, is highest (1.93) at −0.45 eV. It stays above half of that from −1.68 to −0.03 eV, which reaches beyond those 1.5 eV. Within 1.5 eV of the Fermi level it is lowest (0.63) at +0.30 eV.", "The remaining notes are on the crystal's structure and ground state.", "Another structure of this formula, one from Alexandria in space group Immm, lies 33 meV per atom below the crystal."]}, "run_times": {"this_property": ["Our DFT code, r²SCAN single point with density of states (8 atoms, 432 k-points, 2,662-point k-mesh for the density of states, spin-polarised): 2.1 min on 16 vCPUs (Intel Xeon)."]}}